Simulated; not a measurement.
{"formula": "ZrSnO4", "space_group": "I-4m2", "property": "dielectric response", "method": {"name": "r²SCAN perturbation theory, at 0 K", "program": "dft", "known_error": "In our tests against measurements, in r²SCAN, electronic permittivities under 5, in transition metals' compounds, were typically 10% off (4 crystals), and static ones under 20 were 4% off (85, mostly measured at room temperature)."}, "notes": ["The indices and the reflectance, at normal incidence, hold well below the gap and above the vibrations, and the polarisability is by Clausius and Mossotti's relation. A single permittivity is a mean over directions, and the single index and the reflectance follow from the mean electronic permittivity. The principal indices are listed lowest first, and the birefringence is their spread.", "Tensors have x along a and y in the plane of a and b, and a Born tensor is that of the atom at its site's listed position, with a row for each direction of the field. An element's sites are numbered in the structure's order.", "The listed frequencies are harmonic, at Γ and transverse, with each degenerate set given once. Stability away from Γ wasn't calculated.", "The static permittivity is for a cell that keeps its shape, so it leaves out any part from a piezoelectric strain.", "The values leave out spin–orbit coupling.", "The remaining notes are on the crystal's structure and ground state.", "The gap in r²SCAN is typically 20 to 30% too narrow, by our tests."], "caution": "The crystal's structure or ground state is in some doubt; see the notes after the results.", "structure": {"cell": {"a": 3.969, "c": 10.718}, "sites": [["Zr", "2a", 0, 0, 0], ["Sn", "2c", 0, 0.5, 0.25], ["O", "4e", 0, 0, 0.2027], ["O", "4f", 0, 0.5, 0.0541]], "relaxed_in": "r²SCAN", "starting_structure": "a calculated one from the Alexandria database"}, "values": {"static_permittivity": 11.0, "electronic_permittivity": 3.94, "ionic_permittivity": 7.07, "refractive_index": 1.99, "principal_refractive_indices": [1.982, 1.982, 1.992], "birefringence": 0.01, "reflectance_below_the_gap": 0.109, "electronic_polarisability_Å3_per_formula_unit": 9.98, "static_permittivity_tensor": [[11.3, 0, 0], [0, 11.3, 0], [0, 0, 10.5]], "electronic_permittivity_tensor": [[3.93, 0, 0], [0, 3.93, 0], [0, 0, 3.97]], "born_charges_e": [{"site": "Zr", "mean": 5.18, "tensor": [[5.26, 0, 0], [0, 5.26, 0], [0, 0, 5.03]]}, {"site": "Sn", "mean": 4.18, "tensor": [[4.14, 0, 0], [0, 4.14, 0], [0, 0, 4.27]]}, {"site": "O1", "mean": -2.2, "tensor": [[-1.21, 0, 0], [0, -2.83, 0], [0, 0, -2.55]]}, {"site": "O2", "mean": -2.49, "tensor": [[-1.05, 0, 0], [0, -4.31, 0], [0, 0, -2.1]]}], "infrared_active_frequencies_cm-1": [146, 193, 271, 301, 398, 522, 528, 708], "permittivity_that_each_adds": [0.06, 0.03, 2.18, 0.01, 2.13, 2.61, 0.04, 0.01], "other_optical_frequencies_cm-1": [494, 535], "highest_polar_longitudinal_frequency_cm-1": 770}, "ground_state": {"method": "r²SCAN", "program": "dft", "energy_above_hull_meV_per_atom": 86, "magnetic_order": "none"}, "notes_on_the_results": {"notes": ["Of the 7.07 that the ions add to the mean permittivity, 2.61 comes from the vibration at 522 cm⁻¹ (kinetic energy 91% O), 2.18 from that at 271 cm⁻¹ (86% O) and 2.13 from that at 398 cm⁻¹ (78% O and 12% Zr). The polar vibrations' mean frequency, weighted by what each adds and taken over inverse squares, is 363 cm⁻¹. That leaves out those under 271 cm⁻¹, which together add only 0.09.", "The lowest optical vibration's kinetic energy is 37% Zr, 32% Sn and 31% O, and the highest one's 96% O.", "The remaining notes are on the crystal's structure and ground state.", "Another structure of this formula, one from Alexandria in space group Cmmm, lies 44 meV per atom below the crystal."]}, "run_times": {"this_property": ["r²SCAN DFPT Γ-point phonons, permittivity and Born charges with their ground state (6 atoms, 128 k-points, further k-points of its own for the field's response): 23 s on 4 vCPUs (AMD EPYC)."]}}